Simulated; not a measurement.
{"formula": "Nb5SnGe2", "space_group": "I4/mcm", "property": "electric field gradients and quadrupole couplings", "method": {"name": "r²SCAN", "program": "dft", "known_error": "In our tests on 74 crystals, 83 quadrupole couplings of various elements lay typically 10% from the measured ones, and within 25% four times in five, though small ones can be far off."}, "notes": ["The gradients are for atoms at rest. Vzz is the tensor's principal value of largest size. A coupling is the size of eQVzz/h, for the isotope's tabulated quadrupole moment Q (Stone, IAEA, INDC(NDS)-0833, 2021). A site's number counts its element's sites in the structure's order.", "Spin–orbit coupling is left out, which can move the gradients at and beside Sn. In our tests it moved some heavy elements' by next to nothing, and Bi's in Bi₂Se₃ by over half."], "caution": "Some of these results are doubtful; see the notes after them.", "values": {"sites": {"Nb1": {"Vzz_1e21_V_per_m2": 1.97, "asymmetry": 0.0, "Vzz_axis": "along c", "isotope": "93Nb", "quadrupole_coupling_size_MHz": 15.2, "highest_NQR_line_MHz": 2.54}, "Nb2": {"Vzz_1e21_V_per_m2": 3.52, "asymmetry": 0.66, "Vzz_axis": "at right angles to c", "isotope": "93Nb", "quadrupole_coupling_size_MHz": 27.3, "highest_NQR_line_MHz": 4.38}, "Sn": {"Vzz_1e21_V_per_m2": 5.14, "asymmetry": 0.0}, "Ge": {"Vzz_1e21_V_per_m2": 7.49, "asymmetry": 0.31, "isotope": "73Ge", "quadrupole_coupling_size_MHz": 35.5, "highest_NQR_line_MHz": 5.87}}}, "structure": {"cell": {"a": 6.82, "c": 12.158}, "sites": [["Nb", "4c", 0, 0, 0], ["Nb", "16l", 0.1592, 0.6592, 0.1469], ["Sn", "4a", 0, 0, 0.25], ["Ge", "8h", 0.3633, 0.8633, 0]], "relaxed_in": "r²SCAN", "starting_structure": "a calculated one from the Alexandria database"}, "ground_state": {"method": "r²SCAN", "program": "dft", "energy_above_hull_meV_per_atom": 0, "magnetic_order": "none"}, "notes_on_the_results": {"notes": ["By Löwdin's projections, Nb1's d orbitals hold 4.37 electrons, and dxy + dx²−y² − (dxz + dyz)/2 − dz² is +0.03, with z along the axis of Vzz; Nb2's d orbitals hold 4.35 electrons, and dxy + dx²−y² − (dxz + dyz)/2 − dz² is +0.06, with z along the axis of Vzz. These counts move charge from anions to cations, so they compare only between sites with like neighbours, and to about 0.03 electron. A positive imbalance makes Vzz more positive, but uneven p orbitals, which aren't counted, often outweigh it.", "At Sn and Ge, a coarser mesh of k-points may change the gradient by up to a quarter, or by 0.04 × 10²¹ V/m² where it is small."]}, "run_times": {"this_property": ["r²SCAN single point with electric field gradients (16 atoms, 800 k-points): 9 s on 16 vCPUs (AMD EPYC).", "r²SCAN single point with electric field gradients (16 atoms, 300 k-points): 20 s on 4 vCPUs (AMD EPYC).", "r²SCAN single point (16 atoms, 300 k-points): 31 s on 4 vCPUs (AMD EPYC).", "Together these used 5.8 vCPU-minutes."]}}